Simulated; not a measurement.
{"formula": "BaCuSb", "space_group": "P6_3/mmc", "property": "vacancy", "of": {"defect": "Ba vacancy", "charge": 0}, "method": {"name": "r²SCAN+rVV10 supercell, relaxed in a fixed cell", "program": "dft", "known_error": "In 25 pure metals the vacancy's energy was 0.3 eV from the measured one on average and up to 1.1 eV off; no alloy or metallic compound was checked, and of magnetic compounds only two oxides, whose O vacancies were 0.3 and 0.9 eV too high."}, "notes": ["The values leave out spin–orbit coupling."], "caution": "The crystal's structure or ground state is in some doubt; see the notes after the results.", "values": {"formation_energy_with_its_atom_put_in_its_element_eV": null, "element_as": null, "change_of_net_moment_muB": null}, "structure": {"cell": {"a": 4.572, "c": 9.517}, "sites": [["Ba", "2a", 0, 0, 0], ["Cu", "2c", "1/3", "2/3", 0.25], ["Sb", "2d", "1/3", "2/3", 0.75]], "relaxed_in": "r²SCAN+rVV10", "starting_structure": "a calculated one from the Materials Project"}, "ground_state": {"method": "r²SCAN+rVV10", "program": "dft", "energy_above_hull_meV_per_atom": 0, "magnetic_order": "none"}, "notes_on_the_results": {"notes": ["Its energy isn't settled. It seems to shift the Fermi level of so small a supercell, which can make its energy far too high. In a supercell of 54 atoms that repeats every 9.5 Å, the calculation gave 3.89 eV for the vacancy, against bcc Ba (space group Im-3m). A lone vacancy's energy in this crystal may be very different, so nothing here counts as a value. A learned potential (PET-OMat) gave DFT its first guess.", "The remaining notes are on the crystal's structure and ground state.", "The ground state's bands, in r²SCAN+rVV10, touch or overlap only slightly, and that functional can close a real gap."]}, "run_times": {"this_property": ["The learned potential PET-OMat, relaxations of a supercell with a vacancy (53 atoms, 1 defect position): 37 s on 16 vCPUs (AMD EPYC).", "r²SCAN+rVV10 relaxation in a fixed cell, 2 runs (12 k-points, 4 steps): 18 s (54 atoms) and 22 s (53 atoms) on 16 vCPUs (AMD EPYC).", "r²SCAN+rVV10 single point, 4 runs (53 atoms): from 17 s (12 k-points) to 82 s (150 k-points) on 16 vCPUs, summing to 2.8 min.", "r²SCAN+rVV10 single point, 2 runs (6 atoms): 7 s (108 k-points) and 19 s (1,350 k-points) on 4 vCPUs (AMD EPYC).", "Together these used 66 vCPU-minutes.", "Its runs, timed or not, include those on the perfect crystal, but not any shared ones behind its element's energy."]}}